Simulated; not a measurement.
{"formula": "CuCdAlTe3", "space_group": "Cm", "property": "point defect", "of": {"defect": "Cd on Cu's site"}, "method": {"name": "r²SCAN+rVV10 supercell at one k-point, searched from several starting structures in PBEsol, corrected for its size, and set against HSE06's band edges", "program": "VASP 6.6.1, with our DFT code for the band edges and the permittivity, and pydefect 0.10.1 for the correction", "known_error": "This sort of defect wasn't checked systematically, but donors' levels deeper than 0.1 eV were 0.4 eV from measured ones on average, and anion vacancies' 0.6 eV; formation energies were 0.5 eV off for Schottky and Frenkel pairs, nearly all in halides, and a like calculation of neutral oxygen vacancies was 0.8 eV off."}, "notes": ["Charges from +1 to −3 were calculated, in a supercell of 48 atoms whose images lie 10.7 Å apart. There, at one mean-value k-point, away from Γ, VASP relaxed 20 defect structures with PBEsol, and then, with r²SCAN+rVV10, the best at each charge that the defect held. A relaxation stops, often at its first step in the second functional, once it is predicted to gain under 4 meV more in the first or 8 meV in the second, and that gain is counted. One that runs out of steps may have up to 50 meV left. The size correction (after Kumagai and Oba) uses a static permittivity of 10.5 to 10.7 by axis.", "Only the nearest neighbours are listed, so longer bonds may be left out.", "The remaining notes are on the crystal's structure and ground state.", "r²SCAN+rVV10 puts Cu's and Ag's filled d levels too high, so such a compound's gap is typically 0.6 to 1.1 eV too narrow, and can close."], "caution": "Some of these results are doubtful; see the notes after them.", "values": {"host_band_gap_eV": 1.51, "stable_charges": [1, 0], "transition_levels": [{"charges": "+1/0", "above_valence_band_eV": 1.49, "below_conduction_band_eV": 0.02, "kind": "shallow donor"}], "formation_energy_with_fermi_level_at_valence_band_top_eV": {"+1": -0.1, "0": 1.39, "-1": 3.19}, "formation_energy_with_fermi_level_in_mid_gap_eV": 0.66, "growth_for_these_energies": {"favours_the_defect": "most", "chemical_potentials_from_elements_at_0_K_eV": {"Cd": -0.7, "Cu": 0.0}, "in_equilibrium_with": ["the phases into which the crystal would decompose, in its place", "elemental Cu", "solid CuAlTe₂ from the Materials Project", "solid CdAl₂Te₄ from the Materials Project"]}, "opposite_growth": {"chemical_potentials_from_elements_at_0_K_eV": {"Cd": -1.03, "Cu": -0.13}, "in_equilibrium_with": ["the phases into which the crystal would decompose, in its place", "solid CdTe from the Materials Project", "solid CuTe from the Materials Project"], "adds_to_formation_energy_eV": 0.2}}, "structure": {"cell": {"a": 14.451, "b": 4.342, "c": 6.21, "beta": 115.33}, "sites": [["Cu", "2a", 0, 0, 0], ["Cd", "2a", 0.3326, 0, 0.3168], ["Al", "2a", 0.6598, 0, 0.6341], ["Te", "2a", 0.1513, 0, 0.8802], ["Te", "2a", 0.5046, 0, 0.2199], ["Te", "2a", 0.8347, 0, 0.606]], "relaxed_in": "r²SCAN+rVV10", "starting_structure": "a calculated one, made by putting other elements into a structure from the Materials Project or the Crystallography Open Database and relaxing it with the learned potential PET-OMat"}, "ground_state": {"method": "r²SCAN+rVV10", "program": "our DFT code", "energy_above_hull_meV_per_atom": 16, "magnetic_order": "none"}, "repeats": [{"of": "the study of a defect", "report": ["With r²SCAN+rVV10, our DFT code recomputed the charge states that are stable or nearly so, on VASP's structures, with its own PAW files and elemental energies. The conditions of growth, the permittivity and HSE06's shift of the band edges weren't recomputed. Our DFT code's orbitals weren't examined, so VASP's runs decide which states count, and which of them move with a band edge. VASP's values are in brackets. Counting from the valence-band top, it has (+1/0) shallow, about 0.018 eV from the conduction-band bottom by a hydrogen-like model (shallow, about 0.018 eV from the conduction-band bottom by a hydrogen-like model). The defect's formation energy in mid-gap is 0.61 eV (0.66 eV). A shallow level comes from our DFT code's own mass, but the search for a deeper state wasn't repeated.", "VASP finds no acceptor level, and the states that our DFT code repeated give none. A shallow level is a hydrogen-like estimate from our DFT code's own mass, and the search for a deeper state wasn't repeated."], "run_times": {"this_calculation": ["Our DFT code, r²SCAN+rVV10 single point, 3 runs (48 atoms, 1 k-point): from 33 s (charged cell) to 34 s on 4 vCPUs (AMD EPYC), summing to 1.7 min.", "pydefect, finite-size charge corrections, 2 runs: 2 s each on 4 vCPUs (Intel Xeon).", "Our DFT code, r²SCAN+rVV10 single point with band energies, 2 runs (6 atoms, 135 k-points): 15 s (bands at 4 k-points) and 19 s (bands at 26 k-points) on 4 vCPUs (AMD EPYC).", "Together these used 9.2 vCPU-minutes."]}}], "notes_on_the_results": {"notes": ["Aligned by the mean electrostatic potential, HSE06's valence-band top lies 0.43 eV below r²SCAN+rVV10's, and its conduction-band bottom 0.10 eV above r²SCAN+rVV10's, whose gap is 0.98 eV with the supercell's settings. These values leave out spin–orbit coupling, which narrows the ground state's gap by 0.10 eV. Unless it is said below, a deep level stays put while those edges move, so its depth changes by that edge's shift.", "The level (+1/0) is shallow: no deeper state of its electron was found by a search that began in PBEsol, and a hydrogen-like model with a calculated band mass of 0.15 free-electron masses binds it by roughly 0.018 eV. No negative state was found to be stable in the gap (though the crossing (+1/−1) lies only 0.13 eV inside the conduction band).", "At a charge of +1, it has 4 Te at 2.77 to 2.83 Å, where Cu had 4 Te at 2.55 to 2.59 Å.", "At a charge of −1 it or the atoms near it can rearrange, but the best such structure that was found misses being stable by 0.29 eV where it comes nearest: it has 2 Cd at 2.81 Å and 3 Te at 2.85 Å, where Cu had 4 Te at 2.55 to 2.59 Å (of which 1 Te is now 3.71 Å away), and lies 1.3 Å off the site.", "These energies put the crystal 16 meV per atom above its competing phases of other formulas, which is within the functional's error, so it is taken as level with them, which narrows the chemical potentials' range or fixes them.", "At a charge of −1 and −3 at least one starting structure didn't settle, or rearranged the whole cell, and is left out.", "With the Fermi level at the valence-band top, the formation energy is 5.44 eV at a charge of −2 and 7.25 eV at −3. By these runs those charges are never stable, and in a larger cell the defect may not keep them.", "With the Fermi level less than 0.10 eV above the valence-band top its energy is below zero, so it would form until it had pushed the Fermi level back."]}, "run_times": {"this_property": ["Our DFT code, r²SCAN single point, 2 runs (6 atoms): 11 s (48 k-points) and 22 s (243 k-points) on 4 vCPUs (AMD EPYC).", "Our DFT code, r²SCAN single point with band energies, 3 runs (6 atoms): from 10 s (48 k-points, bands at 5 k-points) to 23 s (48 k-points, bands at 110 k-points) on 4 vCPUs (AMD EPYC), summing to 46 s.", "Our DFT code, HSE06 single point with band energies (6 atoms, 72 k-points, bands at 1 k-point): 59 s on 16 vCPUs (AMD EPYC).", "Our DFT code, r²SCAN DFPT Γ-point phonons, permittivity and Born charges with their ground state (6 atoms, 135 k-points, further k-points of its own for the field's response): 52 s on 16 vCPUs (AMD EPYC).", "pydefect, finite-size charge corrections, 29 runs: 2 to 3 s each on 4 vCPUs, summing to 65 s.", "Its runs, timed or not, include those on the perfect crystal, and any on an element, but not those behind its hull of competing phases."]}}